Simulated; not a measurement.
{"formula": "V2AlC", "space_group": "P6_3/mmc", "property": "the optical frequencies, with the atoms that move in each", "method": {"name": "lattice dynamics at Γ, starting from the crystal as relaxed in B3LYP", "program": "our DFT code", "run_in": "B3LYP", "as_run": ["Our DFT code calculated the vibrations at Γ from displacements in B3LYP, for the relaxed crystal. No second code here has checked a metal's vibrations in a hybrid."], "in_general": "The harmonic frequencies at the zone centre of the primitive cell are calculated in the ground state's own method and magnetic order, for a metal or an insulator. They leave out the longitudinal shift, anharmonicity and the rest of the zone, so they can't show that a crystal is stable. Against 15 or more crystals' measurements, r²SCAN's and HSE06's highest frequency was typically 2 or 3% off, more if soft. Our DFT code gives the force constants, or VASP the forces on displaced atoms, from which our own scripts take them. The scripts impose the crystal's symmetry and the acoustic sum rule, and find the modes."}, "notes": ["Our DFT code calculated the vibrations at Γ from displacements in B3LYP, for the relaxed crystal. No second code here has checked a metal's vibrations in a hybrid."], "values": {"lowest_optical_vibration_at_Γ_in_cm⁻¹": 108, "highest_vibration_at_Γ_without_the_longitudinal_shift_in_cm⁻¹": 674}, "structure": {"cell": {"a": 2.914, "c": 12.999}, "sites": [["V", "4f", "1/3", "2/3", 0.585], ["Al", "2c", "1/3", "2/3", 0.25], ["C", "2a", 0, 0, 0]], "relaxed_in": "B3LYP", "starting_structure": "a calculated one from the Materials Project"}, "notes_on_the_results": {"notes": ["Optical vibrations at Γ in cm⁻¹, each with the element that has the largest share of its kinetic energy: 108 (×2, 90% V), 159 (×2, 88% Al), 165 (90% V), 191 (×2, 81% Al), 251 (×2, 88% V), 253 (×2, 100% V), 270 (73% Al), 343 (81% Al), 365 (100% V), 388 (73% V), 642 (90% C), 644 (90% C), 673 (×2, 90% C), 674 (×2, 90% C).", "Each element's frequency in cm⁻¹, if one of its atoms moved in every primitive cell, all in step, with the other atoms held, as a root mean square over sites and directions: V 266, Al 227 and C 631. That leaves out the forces between an atom and its own copies, the nearest 2.9 Å away, so an atom that moved alone could be far faster. The root mean square of all the frequencies at Γ, with the three acoustic ones as zero, is 384 cm⁻¹."]}, "run_times": {"this_calculation": ["Our DFT code, B3LYP finite-difference Γ-point phonons with their ground state (8 atoms, 1,156 k-points): 14 min on 32 vCPUs (AMD EPYC).", "Our DFT code, r²SCAN single point with band energies (8 atoms, 588 k-points, bands at 174 k-points): 11 s on 4 vCPUs (Intel Xeon).", "Together these used 7.4 vCPU-hours."]}}